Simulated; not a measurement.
{"formula": "K2LiAlH6", "space_group": "R-3m", "property": "point defect", "of": {"defect": "interstitial Li"}, "method": {"name": "HSE06 supercell at one k-point, with the atoms held where r²SCAN left them after a search in PBEsol, and corrected for its size", "program": "VASP 6.6.1, with our DFT code for the band gap and the permittivities, and pydefect 0.10.1 for the correction"}, "notes": ["Charges from +1 to −1 were calculated, in a supercell of 60 atoms whose images lie 9.6 Å apart. There, at one mean-value k-point, away from Γ, VASP relaxed seven defect structures with PBEsol, and then, with r²SCAN, the best at each charge that the defect held. A relaxation stops, often at its first step in the second functional, once it is predicted to gain under 4 meV more in the first or 8 meV in the second, and that gain is counted. One that runs out of steps may have up to 50 meV left. The size correction (after Kumagai and Oba) uses a static permittivity of 7.5 to 8.3 by axis.", "Only its likeliest places were calculated, so a lower one may have been missed. Only the nearest neighbours are listed, so longer bonds may be left out.", "The remaining notes are on the crystal's structure and ground state.", "The gap in r²SCAN is typically 20 to 30% too narrow, by our tests."], "caution": "Some of these results are doubtful; see the notes after them.", "structure": {"cell": {"a": 5.564, "c": 27.142}, "sites": [["K", "6c", 0, 0, 0.127], ["K", "6c", 0, 0, 0.2863], ["Li", "6c", 0, 0, 0.4075], ["Al", "3a", 0, 0, 0], ["Al", "3b", 0, 0, 0.5], ["H", "18h", 0.1445, 0.8555, 0.4608], ["H", "18h", 0.1512, 0.8488, 0.0372]], "relaxed_in": "r²SCAN", "starting_structure": "a calculated one from the Materials Project"}, "values": {"host_band_gap_eV": 3.69, "stable_charges": [1, 0], "transition_levels": [{"charges": "+1/0", "above_valence_band_eV": 3.59, "below_conduction_band_eV": 0.1, "kind": "shallow donor"}]}, "ground_state": {"method": "r²SCAN", "program": "our DFT code", "energy_above_hull_meV_per_atom": 0, "magnetic_order": "none"}, "notes_on_the_results": {"notes": ["VASP then ran HSE06 on two of the defect's structures and on the perfect cell, with the atoms held. Those are the states that were stable in r²SCAN or might become so, and the hybrid hasn't tested any other charge. The valence-band top is the perfect cell's highest level, moved by r²SCAN's step from its k-point to the true top, and the gap of 3.7 eV is HSE06's by our DFT code.", "As the Fermi level rises through the gap, the defect's charge goes from +1 to 0. (+1/0) is shallow: no deeper state of its electron was found, and a hydrogen-like model with a calculated band mass of 0.45 free-electron masses binds it by roughly 0.1 eV. No negative state was found to be stable in the gap.", "Counting from the valence-band top, the study from r²SCAN's energies, in the same gap, has (+1/0) shallow, about 0.1 eV from the conduction-band bottom by a hydrogen-like model.", "At a charge of +1, it has 3 H at 1.73 Å.", "A shallow level's depth isn't the hybrid's own, since the model takes its mass and permittivity from the study in r²SCAN. HSE06 often makes so wide a gap too narrow, by a few tenths of an eV or, in the widest, by over 2 eV, so levels may lie further from one edge or both than is given, and one just inside the true gap may be missed."], "on_the_method": {"known_error": "This sort of defect wasn't checked systematically, but donors' levels deeper than 0.1 eV were 0.3 eV from measured ones on average, and anion vacancies' 0.5 eV."}}, "run_times": {"this_property": ["Our DFT code, r²SCAN single point (20 atoms, 32 k-points): 5 s on 4 vCPUs (AMD EPYC).", "Our DFT code, HSE06 single point with band energies (20 atoms, 25 k-points, bands at 1 k-point): 47 s on 16 vCPUs (AMD EPYC).", "Our DFT code, r²SCAN single point with band energies (20 atoms, 108 k-points, bands at 4 k-points): 7 s on 4 vCPUs (AMD EPYC).", "Our DFT code, r²SCAN DFPT Γ-point phonons, permittivity and Born charges with their ground state (20 atoms, 32 k-points, further k-points of its own for the field's response): 18 s on 16 vCPUs (AMD EPYC).", "pydefect, finite-size charge corrections, 8 runs: 2 to 3 s each on 4 vCPUs (AMD EPYC), summing to 23 s.", "Its runs, timed or not, include those on the perfect crystal, and the semilocal search for the defect's structures."]}}